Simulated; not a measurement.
{"formula": "CsNaTe", "space_group": "P4/nmm", "property": "point defect", "of": {"defect": "Tm on Na's site"}, "method": {"name": "DD-RSH-CAM supercell at one k-point, with the atoms held where r²SCAN+rVV10 left them after a search in PBEsol, and corrected for its size, with the 4f electrons of Tm held in the core, as many as Tm³⁺ has", "program": "VASP 6.6.1, with our DFT code for the band gap and the permittivities, and pydefect 0.10.1 for the correction", "known_error": "This sort of defect wasn't checked systematically, but donors' levels deeper than 0.1 eV were 0.4 eV from measured ones on average, and anion vacancies' 0.2 eV; any level at which the 4f shell of Tm gains or loses an electron is missing, and so is any charge that needs one."}, "notes": ["Charges from +2 to −2 were calculated, in a supercell of 48 atoms whose images lie 13.6 Å apart. There, at one mean-value k-point, away from Γ, VASP relaxed 19 defect structures with PBEsol, and then, with r²SCAN+rVV10, the best at each charge that the defect held. A relaxation stops, often at its first step in the second functional, once it is predicted to gain under 4 meV more in the first or 8 meV in the second, and that gain is counted. One that runs out of steps may have up to 50 meV left. The size correction (after Kumagai and Oba) uses a static permittivity of 7.3 to 7.6 by axis.", "The 4f electrons of Tm are held in the core, so any band edge, level or trapping that they would bring is left out.", "Only the nearest neighbours are listed, so longer bonds may be left out.", "The remaining notes are on the crystal's structure and ground state.", "The gap in r²SCAN+rVV10 is typically 20 to 30% too narrow, by our tests.", "With spin–orbit coupling a gap in r²SCAN+rVV10 is usually too narrow, so it needn't be nearer the real one than the gap without."], "caution": "Some of these results are doubtful; see the notes after them.", "structure": {"origin_choice": 2, "cell": {"a": 5.278, "c": 8.508}, "sites": [["Cs", "2c", 0.25, 0.25, 0.3449], ["Na", "2a", 0.75, 0.25, 0], ["Te", "2c", 0.25, 0.25, 0.7998]], "relaxed_in": "r²SCAN+rVV10", "starting_structure": "a calculated one from the Materials Project"}, "values": {"host_band_gap_eV": 3.82, "stable_charges": [2, 1, 0], "further_charges_may_be_stable": true, "transition_levels": [{"charges": "+2/+1", "above_valence_band_eV": 2.9, "below_conduction_band_eV": 0.92}, {"charges": "+1/0", "above_valence_band_eV": null, "below_conduction_band_eV": null}]}, "ground_state": {"method": "r²SCAN+rVV10", "program": "our DFT code", "energy_above_hull_meV_per_atom": 0, "magnetic_order": "none"}, "notes_on_the_results": {"notes": ["VASP then ran DD-RSH-CAM on three of the defect's structures and on the perfect cell, with the atoms held. Those are the states that were stable in r²SCAN or might become so, and the hybrid hasn't tested any other charge. The valence-band top is the perfect cell's highest level, moved by r²SCAN's step from its k-point to the true top, and the gap of 3.8 eV is DD-RSH-CAM's by our DFT code. These values leave out spin–orbit coupling, which narrows the ground state's gap by 0.25 eV. DD-RSH-CAM's share of exact exchange falls from 100% at short range to 25% at long range, which is the inverse of the crystal's electronic permittivity, and is half way between at 0.4 Å.", "As the Fermi level rises through the gap, the defect's charge goes from +2 to +1, then 0. (+2/+1) lies 2.90 eV above the valence-band top and 0.92 eV below the conduction-band bottom. (+1/0) isn't settled: at a charge of 0, a further electron may well be held like the one before it, but this method can't show by how much. It isn't known whether the defect can turn negative.", "Counting from the valence-band top, the study from r²SCAN+rVV10's energies, in HSE06's gap of 2.9 eV, has (+2/+1) at 1.92 eV; (+1/0) not settled. That puts (+2/+1) 0.97 eV below HSE06's conduction-band bottom. That study's energy at a charge of +1 isn't plain r²SCAN's, whose self-interaction tends to spread a carrier. The trapped electron's energy is taken from its orbital, as calculated in the same structure without that carrier.", "At a charge of +2, it has 4 Te at 2.93 Å and 4 Na at 3.83 Å, where Na had 4 Te at 3.14 Å and 4 Na at 3.73 Å. At a charge of +1, with one unpaired electron and 92% of the atoms' spin on one Tm, it has 4 Te at 2.99 Å and 4 Na at 3.87 Å, where Na had 4 Te at 3.14 Å and 4 Na at 3.73 Å.", "With self-interaction taken out, the study in r²SCAN traps an electron 0.97 eV from the conduction-band bottom, at a charge of +1. Methods can differ by half an eV or more on such a carrier, even on one structure.", "The remaining notes are on the crystal's structure and ground state.", "Learned potentials relaxed some other structures of this formula and put them higher, and DFT didn't calculate them, so one may still be lower."]}, "run_times": {"this_property": ["Our DFT code, r²SCAN DFPT permittivity and Born charges with their ground state (6 atoms, 64 k-points, further k-points of its own for the field's response): 21 s on 4 vCPUs (AMD EPYC).", "Our DFT code, RPA@r²SCAN dielectric matrix at one q-point with its ground state (6 atoms, 4 k-points, 989 empty bands, 150 eV screening cutoff): 14 s on 16 vCPUs (AMD EPYC).", "Our DFT code, DD-RSH-CAM single point (6 atoms, 75 k-points): 18 s on 16 vCPUs (AMD EPYC).", "Our DFT code, DD-RSH-CAM's screened stand-in single point with band energies (6 atoms, 75 k-points, bands at 2 k-points): 43 s on 16 vCPUs (Intel Xeon).", "Our DFT code, r²SCAN single point, 2 runs (6 atoms): 7 s (36 k-points) and 8 s (150 k-points) on 4 vCPUs (AMD EPYC).", "Our DFT code, r²SCAN single point with band energies, 2 runs (6 atoms, 36 k-points): 8 s (bands at 12 k-points) and 12 s (bands at 46 k-points) on 4 vCPUs (AMD EPYC).", "Our DFT code, HSE06 single point with band energies (6 atoms, 75 k-points, bands at 2 k-points): 43 s on 16 vCPUs (Intel Xeon).", "Our DFT code, r²SCAN single point with band energies (6 atoms, 72 k-points, bands at 4 k-points): 13 s on 4 vCPUs (Intel Xeon).", "Our DFT code, r²SCAN DFPT Γ-point phonons, permittivity and Born charges with their ground state (6 atoms, 64 k-points, further k-points of its own for the field's response): 15 s on 16 vCPUs (AMD EPYC).", "pydefect, finite-size charge corrections, 24 runs: 2 to 4 s each on 4 vCPUs, summing to 57 s.", "Its runs, timed or not, include those on the perfect crystal, and the semilocal search for the defect's structures."]}}